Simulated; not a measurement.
{"formula": "Hf2Pt2GaSb", "space_group": "I-42d", "property": "Seebeck coefficient against doping and temperature", "of": {"carriers": "electrons"}, "method": {"name": "Boltzmann equation at a constant relaxation time, on HSE06's bands with spin–orbit coupling, as our own script fitted them to its levels and r²SCAN's", "program": "The DFT code and BoltzTraP2 26.3.1", "known_error": "In our tests on 16 doped crystals with gaps under 1 eV in r²SCAN, it missed 66 measured coefficients by 20 μV/K in the median, and nine in ten by under 70."}, "notes": ["In an intermetallic compound of a transition metal, HSE06 can make the gap far too wide.", "Each mass is that of one parabolic band with as many electrons and the same conductivity or Seebeck coefficient.", "The values without an axis are for grains of all orientations side by side.", "While one sign of carrier conducts, the coefficient depends on how the relaxation time changes with energy, and not on its length. The second set of values has scattering in proportion to the density of states, which in doped crystals missed measurements by more, nearly always falling short, and sometimes had the wrong sign.", "The highest power factor is sought among the dopings of 10¹⁷ to 10²¹ per cm³ that give the coefficient the carriers' own sign, and leave the Fermi level within 0.5 eV of the gap.", "Doping only moves the Fermi level in the static crystal's bands, which is crude at 10²¹ per cm³. Phonon drag and polarons are left out, and whether the crystal can be so doped or so heated isn't calculated.", "The remaining notes are on the crystal's structure and ground state.", "In an intermetallic compound, boride, carbide or silicide of a transition metal, the gap in r²SCAN can be too wide as well as too narrow.", "With spin–orbit coupling a gap in r²SCAN is usually too narrow, so it needn't be nearer the real one than the gap without."], "caution": "Some of these results are doubtful; see the notes after them.", "values": {"net_doping_per_cm3": [1e+18, 1e+19, 1e+20, 1e+21], "seebeck_coefficient_microvolt_per_K": {"300 K": [-515, -323, -169, -50], "600 K": [-643, -446, -257, -97], "900 K": [-687, -506, -311, -137]}, "seebeck_coefficient_with_scattering_by_density_of_states_microvolt_per_K": {"300 K": [-420, -226, -74, -30], "600 K": [-541, -345, -169, -60], "900 K": [-600, -420, -232, -89]}, "seebeck_coefficient_by_axis_microvolt_per_K": {"a": {"300 K": [-506, -314, -162, -56], "600 K": [-641, -444, -257, -104], "900 K": [-691, -509, -316, -143]}, "c": {"300 K": [-540, -349, -187, -36], "600 K": [-648, -450, -256, -80], "900 K": [-676, -497, -300, -120]}}, "conductivity_over_relaxation_time_1e18_per_ohm_m_s": {"300 K": [0.035, 0.35, 3.4, 30], "600 K": [0.033, 0.33, 3.2, 29], "900 K": [0.031, 0.31, 3.0, 28]}, "conductivity_over_relaxation_time_by_axis_1e18_per_ohm_m_s": {"a": {"300 K": [0.039, 0.39, 3.6, 32], "600 K": [0.035, 0.34, 3.4, 31], "900 K": [0.033, 0.33, 3.2, 30]}, "c": {"300 K": [0.027, 0.27, 3.0, 26], "600 K": [0.029, 0.29, 2.9, 24], "900 K": [0.027, 0.27, 2.6, 22]}}, "undoped_seebeck_coefficient_microvolt_per_K": {"600 K": -1, "900 K": -32}, "undoped_seebeck_coefficient_with_scattering_by_density_of_states_microvolt_per_K": {"600 K": null, "900 K": 20}, "undoped_seebeck_coefficient_by_axis_microvolt_per_K": {"a": {"600 K": -26, "900 K": -53}, "c": {"600 K": 56, "900 K": null}}, "undoped_conductivity_over_relaxation_time_1e18_per_ohm_m_s": {"600 K": 6.4e-05, "900 K": 0.0059}, "undoped_conductivity_over_relaxation_time_by_axis_1e18_per_ohm_m_s": {"a": {"600 K": 6.7e-05, "900 K": 0.0062}, "c": {"600 K": 6e-05, "900 K": 0.0054}}, "undoped_carriers_of_each_sign_per_cm3": {"600 K": 980000000000000.0, "900 K": 9.9e+16}, "fermi_level_above_the_conduction_band_bottom_eV": {"300 K": [-0.08, -0.02, 0.06, 0.23], "600 K": [-0.23, -0.11, 0.01, 0.21], "900 K": [-0.42, -0.24, -0.05, 0.19]}, "conductivity_mass_in_electron_masses": {"300 K": [0.81, 0.81, 0.83, 0.94], "600 K": [0.86, 0.86, 0.88, 0.98], "900 K": [0.92, 0.92, 0.93, 1.0]}, "seebeck_mass_in_electron_masses": {"300 K": [1.2, 1.2, 1.6, 1.7], "600 K": [1.6, 1.6, 1.7, 1.7], "900 K": [1.7, 1.7, 1.7, 1.8]}, "highest_power_factor_over_relaxation_time_1e10_W_per_m_K2_s": {"300 K": 12, "600 K": 30, "900 K": 52}, "doping_at_that_power_factor_per_cm3": {"300 K": 3e+20, "600 K": 5e+20, "900 K": 1e+21}, "seebeck_coefficient_at_that_power_factor_microvolt_per_K": {"300 K": -116, "600 K": -142, "900 K": -139}, "gap_of_these_bands_eV": 1.2}, "structure": {"cell": {"a": 6.26, "c": 12.493}, "sites": [["Hf", "8c", 0, 0, 0.2443], ["Pt", "8d", 0.245, 0.25, 0.125], ["Ga", "4a", 0, 0, 0], ["Sb", "4b", 0, 0, 0.5]], "relaxed_in": "r²SCAN", "starting_structure": "a calculated one from the Open Quantum Materials Database"}, "ground_state": {"method": "r²SCAN", "program": "dft", "energy_above_hull_meV_per_atom": 0, "magnetic_order": "none"}, "notes_on_the_results": {"notes": ["The bands are r²SCAN's, corrected by a fit to HSE06's own levels at 35 k-points. Near the edges the fit misses a point that is left out of it by about 2 meV, on average.", "The bands have a gap of 1.20 eV, against a gap of 1.00 eV in r²SCAN with spin–orbit coupling.", "Within 0.3 eV of their bottom, the conduction bands have minima at Γ (one valley) and at the zone-boundary point k = (0, 0, 1) (one valley, shared by 2 bands, 0.07 eV higher). Here k is in the reciprocal axes of the conventional cell. Valleys with a barrier of under 15 meV between them count as one. Where two bands cross, the interpolation can make the crossing look like a valley.", "The sums count the calculated bands' states within 1.2 eV of the band edges, with BoltzTraP2's limit on the Fermi function's argument (fd._FD_XMAX) set to 60. For the second set, our script finds the mean squared velocity at each energy in bins of 0.005 meV, on up to eight randomly shifted k-meshes.", "BoltzTraP2 interpolated the bands from 178 k-points that symmetry leaves distinct, and misses further points near the edges by about 3 meV. As a check, the sums were repeated with those further points in the interpolation, with other random shifts. That changes the given tables of Seebeck coefficients and conductivities by 8% or less, with a coefficient's size taken as at least 86 μV/K and at most 500. Any that it changes by over 10%, or doesn't give, is null, as is an axis's coefficient wherever its conductivity is. So is any mass or power factor that rests on one, or itself changes by over 10%, or whose best doping isn't settled.", "The undoped crystal's own electrons and holes change the coefficient by 10 μV/K or more up to 10¹⁸ per cm³ at 900 K, and the second set's often at heavier doping and lower temperature too. Those values hang on the gap, and on giving electrons and holes the same relaxation time.", "The undoped values hang on the gap, and the coefficient above all on the assumption that electrons and holes have the same relaxation time. At 900 K the two sets disagree even in its sign, so the bands alone don't settle it. At 600 and 900 K they hold only for a perfect crystal, since a real one's defects can outnumber so few carriers. At 300 K so few carriers cross the gap that they aren't given."]}, "run_times": {"this_property": ["r²SCAN+SOC single point with band energies, 5 runs (12 atoms, 36 k-points): from 49 s (bands at 43 k-points) to 93 s (bands at 47 k-points) on 16 vCPUs (Intel Xeon), summing to 5.3 min.", "r²SCAN+SOC single point with band energies, 2 runs (12 atoms, 36 k-points, bands at 5 k-points): 65 to 71 s each on 4 vCPUs (Intel Xeon).", "Gaussian-process model of a hybrid's correction to the bands, 3 runs: 1 to 2 s each on 4 vCPUs (Intel Xeon), summing to 5 s.", "HSE06+SOC single point with band energies, 4 runs (12 atoms, 16 k-points, light settings): from 1.9 min (bands at 9 k-points) to 3.4 min (bands at 6 k-points) on 32 vCPUs (Intel Xeon), summing to 11 min.", "BoltzTraP2, band interpolation and Boltzmann transport, 2 runs (12 atoms, 22 bands): 27 s (206 irreducible k-points) and 28 s (178 irreducible k-points) on 4 vCPUs (AMD EPYC).", "BoltzTraP2, band interpolation and search for valleys (12 atoms, 22 bands, 178 irreducible k-points): 2 s on 4 vCPUs (Intel Xeon).", "Together these used 7.3 vCPU-hours."]}}